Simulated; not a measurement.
{"formula": "La5Zn2Sn5", "space_group": "C2/m", "property": "electric field gradients and quadrupole couplings", "method": {"name": "r²SCAN", "program": "dft", "known_error": "In our tests on 74 crystals, 83 quadrupole couplings of various elements lay typically 10% from the measured ones, and within 25% four times in five, though small ones can be far off."}, "notes": ["The gradients are for atoms at rest. Vzz is the tensor's principal value of largest size. A coupling is the size of eQVzz/h, for the isotope's tabulated quadrupole moment Q (Stone, IAEA, INDC(NDS)-0833, 2021). A site's number counts its element's sites in the structure's order.", "Spin–orbit coupling is left out, which can move the gradients at and beside Sn. In our tests it moved some heavy elements' by next to nothing, and Bi's in Bi₂Se₃ by over half."], "caution": "Some of these results are doubtful; see the notes after them.", "values": {"sites": {"La1": {"Vzz_1e21_V_per_m2": 5.09, "asymmetry": 0.84, "Vzz_axis": "at 81° to its shortest bond (to Zn)", "isotope": "139La", "quadrupole_coupling_size_MHz": 25.3, "highest_NQR_line_MHz": 5.02}, "La2": {"Vzz_1e21_V_per_m2": 6.24, "asymmetry": 0.18, "Vzz_axis": "towards a neighbouring La", "isotope": "139La", "quadrupole_coupling_size_MHz": 31.1, "highest_NQR_line_MHz": 6.64}, "La3": {"Vzz_1e21_V_per_m2": 9.64, "asymmetry": 0.29, "Vzz_axis": "towards a neighbouring Sn", "isotope": "139La", "quadrupole_coupling_size_MHz": 48.0, "highest_NQR_line_MHz": 10.2}, "Zn": {"Vzz_1e21_V_per_m2": 3.75, "asymmetry": 0.12, "isotope": "67Zn", "quadrupole_coupling_size_MHz": 11.1, "highest_NQR_line_MHz": 3.31}, "Sn1": {"Vzz_1e21_V_per_m2": 26.0, "asymmetry": 0.55}, "Sn2": {"Vzz_1e21_V_per_m2": -11.1, "asymmetry": 0.45}, "Sn3": {"Vzz_1e21_V_per_m2": -6.51, "asymmetry": 0.72}}}, "structure": {"cell": {"a": 16.416, "b": 4.532, "c": 12.61, "beta": 131.34}, "sites": [["La", "2a", 0, 0, 0], ["La", "4i", 0.1012, 0, 0.4141], ["La", "4i", 0.1909, 0, 0.8154], ["Zn", "4i", 0.36, 0, 0.7493], ["Sn", "2d", 0, 0.5, 0.5], ["Sn", "4i", 0.2521, 0, 0.3244], ["Sn", "4i", 0.4326, 0, 0.1328]], "relaxed_in": "r²SCAN", "starting_structure": "a calculated one from the Alexandria database"}, "ground_state": {"method": "r²SCAN", "program": "dft", "energy_above_hull_meV_per_atom": 67, "magnetic_order": "none"}, "notes_on_the_results": {"notes": ["At Zn, Sn1, Sn2 and Sn3, a coarser mesh of k-points may change the gradient by up to a quarter, or by 0.04 × 10²¹ V/m² where it is small.", "Where the asymmetry is near 1, Vzz's sign and axis say little."]}, "run_times": {"this_property": ["r²SCAN single point with electric field gradients, 2 runs (12 atoms): 18 s (300 k-points) and 24 s (540 k-points) on 16 vCPUs (AMD EPYC)."]}}